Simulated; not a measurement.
{"formula": "Ca2AgAu", "space_group": "Pmc2_1", "property": "Mössbauer parameters", "of": {"nucleus": "197Au"}, "method": {"name": "r²SCAN", "program": "dft", "known_error": "Those of linear gold(I) were 11 to 38% too small, and those of square-planar gold(III) up to 1.9 mm/s off, most of all where the measured one is near zero."}, "notes": ["Spin–orbit coupling is left out, which can move the gradients at and beside Au. In our tests it moved some heavy elements' by next to nothing, and Bi's in Bi₂Se₃ by over half.", "The line was fitted to shifts from −1.47 to +2.45 mm/s, so one outside that range may be further off."], "caution": "The crystal's structure or ground state is in some doubt; see the notes after the results.", "structure": {"cell": {"a": 4.611, "b": 5.919, "c": 7.569}, "sites": [["Ca", "2a", 0, 0.1085, 0], ["Ca", "2b", 0.5, 0.3777, 0.361], ["Ag", "2a", 0, 0.3899, 0.6457], ["Au", "2b", 0.5, 0.1177, 0.7202]], "relaxed_in": "r²SCAN", "starting_structure": "a calculated one from the Open Quantum Materials Database"}, "values": {"sites": {"Au": {"isomer_shift_mm_per_s": null, "quadrupole_splitting_mm_per_s": 1.47, "Vzz_1e21_V_per_m2": 13.1, "asymmetry": 0.57, "Vzz_axis": "at 88° to its shortest bond (to Ag)"}}}, "ground_state": {"method": "r²SCAN", "program": "dft", "energy_above_hull_meV_per_atom": 0, "magnetic_order": "none"}, "notes_on_the_results": {"notes": ["The parameters are for atoms at rest. Velocities are for the γ ray of 77.3 keV. The splitting has the sign of eQVzz, for the ground level's tabulated quadrupole moment Q of +547 mb (Stone, IAEA, INDC(NDS)-0833, 2021).", "At Au the isomer shift comes out as +6.48 mm/s.", "By Löwdin's projections in the DFT code, Au's d orbitals hold 9.72 electrons, and dxy + dx²−y² − (dxz + dyz)/2 − dz² is −0.01, with z along the axis of Vzz. These counts move charge from anions to cations, so they compare only between sites with like neighbours, and to about 0.03 electron. A positive imbalance makes Vzz more positive, but uneven p orbitals, which aren't counted, often outweigh it.", "The isomer shift is against a source in Pt, from the density at the nucleus by a straight line that is fitted to the measured shifts of 12 sites. It misses those by nearly a fifth of their range, so the shift isn't given as a value.", "The remaining notes are on the crystal's structure and ground state.", "Learned potentials relaxed some other structures of this formula and put them higher, and DFT didn't calculate them, so one may still be lower."]}, "run_times": {"this_property": ["r²SCAN single point with electric field gradients (8 atoms, 1,872 k-points): 3.7 min on 4 vCPUs (Intel Xeon).", "r²SCAN single point with electric field gradients on a coarser k-mesh as a check (8 atoms, 882 k-points): 2.1 min on 4 vCPUs (Intel Xeon).", "r²SCAN single point (8 atoms, 450 k-points): 46 s on 4 vCPUs (AMD EPYC).", "Together these used 26 vCPU-minutes."]}}